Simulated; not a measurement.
{"material": "amorphous Al₀.₆Ta₀.₄O₁.₉ on monolayer MoS₂", "family": "amorphous insulators on monolayer channels", "design": {"channel": "MoS2", "host": "Al", "guest": "Ta", "share": 0.4, "nitrogen": 0}, "what": "one periodic stack of amorphous Al₀.₆Ta₀.₄O₁.₉ and monolayer MoS₂, with two interfaces", "formula": "Al24Mo12Ta16H8O80S24", "method": "A stack is periodic, with one perfect trigonal prismatic sheet of 12 formula units between the two faces of a film of the insulator. The film was melted and quenched alone by the learned potential PET-MAD, with every mass set to 25 u, and four hydrogens on each face, which extra anions balance (two H₂O in an oxide). Restraints kept it within 21 Å, the anions apart, and each hydrogen on an anion near its face. That potential, with D3's dispersion, laid the sheet on the film and set the stack's height. Then r²SCAN+rVV10 relaxed its atoms for up to about eight steps at Γ, and r²SCAN at one other k-point lined up the sheet and the film's middle by the potentials at their atoms. The insulator's edges are medians over 6 cells of the glass alone, which PET-MAD quenched and r²SCAN relaxed. They are from PBE0 with 1/ε∞ of exact exchange, in one snapshot of PET-MAD's zero-point and 300 K vibrations. The sheet is cut from the 2H crystal, as r²SCAN+rVV10 relaxes that. Its edges are the free sheet's in HSE06, each moved as spin–orbit coupling moves r²SCAN's. The code is our DFT code, but for the crystal, the spin–orbit shifts and the glass's ε∞, which are VASP's.", "check_against_measurements": {"summary": "This method failed its check, against 20 barriers for holes by photoemission on MoS₂ and WS₂ of one or more layers. A change of insulator was 1.31 eV off (root mean square), where 0.5 was allowed and predicting no change gives 1.28. The values were 1.0 eV off, and the worst, one each of TiO₂ and ZnO, 2.5 eV. Three changes of channel on silica were 0.95 eV off, against 0.57. Six conduction edges by internal photoemission were from 0.4 eV too low to 1.4 eV too high. These figures are from before hydrogen was tethered to the anions in the melt. The channel's gap, which the barrier for electrons subtracts, is unchecked, as are the density, the permittivity and the bonds.", "properties": {}}, "caveats": ["The barriers rest on the dipoles of the film's faces, which the potential and the assumed amount of hydrogen set, and the standard errors leave that out. The potential feels no long-range field, and nothing keeps a film unpolarised. So a stack's barriers are for the film's middle, between faces whose own can differ by 2 eV. An insulator that is grown on a sheet may meet it quite differently, and its screening of the sheet's gap isn't included.", "A stack has a gap if r²SCAN gives it over 0.3 eV at its one k-point. The others are averaged in, and the mean is unsound if they are the majority.", "By our own rule, a cell is partly crystallised if its cations' strongest Bragg peak is over half a perfect crystal's. Glassy ones have 0.15 to 0.4 of it, and some lie between.", "The hybrid's gaps of these glasses can miss those of real films by about 2 eV either way. Silica's is 9.9 eV against a measured 8.9 (Afanas'ev and Stesmans, 2000).", "The quick quench leaves defects in some films, such as molecules of water, or silicon with under four anions."], "against_photoemission": "This very pair wasn't compared. In the check's Al₂O₃ on monolayer MoS₂, the insulator's conduction edge over the channel's valence edge is 0.31 eV above one group's measured value, and the barrier for holes is 0.61 eV below one group's measured value. In the check's Al₂O₃ on multilayer MoS₂, the barrier for holes is within 0.1 eV of the median of 2 series of measurements (whose values span 0.0 eV). In the check's Al₀.₇₁Hf₀.₂₉O₁.₆₅ on multilayer MoS₂, the barrier for holes is 0.25 eV below one group's measured value. This design may miss by another amount.", "this_stack": {"electron_barrier_ev": 2.085, "hole_barrier_ev": 2.314, "r2scan_gap_at_one_k_point_ev": 2.121}, "mean_of_all_stacks": {"electron_barrier_ev": 1.763, "hole_barrier_ev": 2.636, "percent_with_a_gap": 100.0}, "partly_crystallised": false, "strongest_bragg_peak_of_the_cations": 0.402, "closest_pair_across_without_hydrogen": {"atoms": "S–O", "angstrom": 2.91}, "hydrogens_on_no_anion": 0, "quench_ps": 14.4, "structure_from_learned_potential": {"lattice_angstrom": [[11.0, 0.0, 0.0], [-5.5, 9.526, 0.0], [0.0, 0.0, 24.926]], "sites_fractional": [["Mo", 0.1564, 0.6471, 0.0691], ["S", 0.8244, 0.3141, 0.0066], ["S", 0.823, 0.3139, 0.1315], ["Mo", 0.3235, 0.9794, 0.0692], ["S", 0.9896, 0.6471, 0.0069], ["S", 0.9895, 0.6464, 0.1316], ["Mo", 0.1563, 0.147, 0.0694], ["S", 0.8237, 0.814, 0.0066], ["S", 0.8219, 0.8137, 0.1313], ["Mo", 0.3239, 0.4809, 0.0686], ["S", 0.991, 0.1485, 0.0069], ["S", 0.99, 0.1474, 0.1316], ["Mo", 0.4906, 0.8134, 0.0687], ["S", 0.1566, 0.4815, 0.0069], ["S", 0.1578, 0.4818, 0.1315], ["Mo", 0.4906, 0.3134, 0.0689], ["S", 0.1546, 0.9783, 0.0079], ["S", 0.1567, 0.9802, 0.1317], ["Mo", 0.6562, 0.6472, 0.0685], ["S", 0.3238, 0.3122, 0.0071], ["S", 0.3242, 0.3143, 0.1312], ["Mo", 0.8242, 0.9807, 0.0687], ["S", 0.49, 0.6468, 0.006], ["S", 0.4903, 0.6476, 0.1312], ["Mo", 0.6575, 0.1468, 0.0688], ["S", 0.3234, 0.8133, 0.0066], ["S", 0.3233, 0.8132, 0.1311], ["Mo", 0.8228, 0.4803, 0.0689], ["S", 0.4905, 0.1466, 0.0069], ["S", 0.4905, 0.1467, 0.131], ["Mo", 0.9882, 0.8123, 0.0697], ["S", 0.6563, 0.4802, 0.0065], ["S", 0.6559, 0.4807, 0.1306], ["Mo", 0.9908, 0.3145, 0.0693], ["S", 0.658, 0.9805, 0.0063], ["S", 0.6582, 0.9808, 0.1308], ["O", 0.8509, 0.7382, 0.6669], ["O", 0.1239, 0.8591, 0.7081], ["O", 0.7539, 0.3844, 0.3492], ["O", 0.8101, 0.1597, 0.519], ["O", 0.2626, 0.7637, 0.4271], ["Al", 0.4512, 0.8536, 0.5554], ["Ta", 0.1021, 0.8018, 0.4056], ["Al", 0.8159, 0.4128, 0.5608], ["O", 0.513, 0.7768, 0.3914], ["Ta", 0.9539, 0.012, 0.8247], ["O", 0.2711, 0.4817, 0.3657], ["Al", 0.4387, 0.2697, 0.7831], ["O", 0.5018, 0.4606, 0.3222], ["O", 0.9839, 0.6106, 0.4034], ["O", 0.7855, 0.8584, 0.8459], ["Al", 0.2331, 0.221, 0.8855], ["O", 0.2778, 0.9996, 0.438], ["O", 0.6794, 0.1261, 0.7517], ["Al", 0.2298, 0.7975, 0.7338], ["O", 0.4274, 0.3024, 0.4745], ["O", 0.0533, 0.1002, 0.8869], ["O", 0.0572, 0.7921, 0.4928], ["O", 0.9899, 0.2344, 0.3611], ["Al", 0.9626, 0.3181, 0.4946], ["O", 0.1963, 0.5237, 0.6178], ["O", 0.086, 0.0458, 0.6655], ["O", 0.5299, 0.9139, 0.4916], ["O", 0.1815, 0.1052, 0.5174], ["Ta", 0.8043, 0.1395, 0.6052], ["O", 0.8014, 0.9847, 0.4158], ["O", 0.7219, 0.0866, 0.3183], ["O", 0.5481, 0.5309, 0.5471], ["O", 0.2971, 0.101, 0.9001], ["O", 0.9048, 0.3725, 0.7476], ["Ta", 0.4, 0.5262, 0.595], ["Al", 0.5252, 0.572, 0.7098], ["O", 0.4283, 0.9479, 0.3454], ["O", 0.9892, 0.1815, 0.5894], ["O", 0.8056, 0.0833, 0.6744], ["Al", 0.8351, 0.7531, 0.7363], ["Ta", 0.4498, 0.887, 0.4178], ["Al", 0.1322, 0.0146, 0.7334], ["O", 0.3895, 0.594, 0.6848], ["Ta", 0.7853, 0.4454, 0.7469], ["O", 0.1634, 0.8317, 0.8934], ["O", 0.6568, 0.2712, 0.5358], ["O", 0.9755, 0.8663, 0.4014], ["O", 0.7421, 0.4601, 0.6763], ["O", 0.4652, 0.713, 0.5794], ["Ta", 0.5059, 0.9933, 0.7734], ["O", 0.2254, 0.2249, 0.4149], ["O", 0.2829, 0.3315, 0.6434], ["O", 0.0513, 0.2881, 0.6946], ["O", 0.4056, 0.906, 0.7117], ["O", 0.2695, 0.8398, 0.802], ["O", 0.8021, 0.5671, 0.5661], ["O", 0.9888, 0.4684, 0.5342], ["Ta", 0.0492, 0.8533, 0.6317], ["O", 0.5874, 0.027, 0.5883], ["Al", 0.2606, 0.9737, 0.8404], ["Al", 0.1357, 0.6159, 0.5761], ["O", 0.5728, 0.5621, 0.6427], ["O", 0.3422, 0.3108, 0.8298], ["O", 0.4981, 0.9124, 0.2363], ["O", 0.2885, 0.4071, 0.5406], ["Ta", 0.5811, 0.4955, 0.4777], ["Ta", 0.1919, 0.4883, 0.6986], ["O", 0.7612, 0.7191, 0.4756], ["O", 0.9414, 0.8548, 0.5731], ["Al", 0.3899, 0.2738, 0.6765], ["O", 0.4592, 0.678, 0.2874], ["Ta", 0.2241, 0.9641, 0.5206], ["Ta", 0.4624, 0.5946, 0.3522], ["Al", 0.6318, 0.1112, 0.4976], ["O", 0.7011, 0.7185, 0.3597], ["Ta", 0.5453, 0.0379, 0.2877], ["Al", 0.3557, 0.18, 0.417], ["O", 0.7281, 0.4645, 0.4571], ["O", 0.1553, 0.8404, 0.3329], ["O", 0.8241, 0.3124, 0.6164], ["O", 0.3112, 0.1526, 0.7302], ["Al", 0.2383, 0.2752, 0.4899], ["Ta", 0.3103, 0.4925, 0.8423], ["O", 0.6275, 0.3486, 0.7886], ["O", 0.6208, 0.1, 0.4248], ["O", 0.5021, 0.6088, 0.8452], ["O", 0.2436, 0.46, 0.7707], ["Al", 0.8366, 0.449, 0.4105], ["O", 0.7043, 0.4933, 0.2571], ["Ta", 0.5964, 0.3558, 0.3118], ["O", 0.6554, 0.706, 0.7503], ["O", 0.1477, 0.6207, 0.7182], ["Al", 0.1491, 0.323, 0.3949], ["O", 0.1381, 0.0094, 0.8083], ["Al", 0.7383, 0.5812, 0.6313], ["O", 0.8681, 0.632, 0.7695], ["Ta", 0.8079, 0.1401, 0.3868], ["O", 0.925, 0.1446, 0.7924], ["O", 0.941, 0.9288, 0.7516], ["O", 0.5466, 0.8693, 0.8086], ["O", 0.4728, 0.4025, 0.7292], ["O", 0.4321, 0.0997, 0.8125], ["O", 0.2351, 0.3784, 0.903], ["O", 0.4269, 0.0601, 0.5254], ["O", 0.4683, 0.2272, 0.3637], ["Al", 0.8859, 0.7292, 0.5224], ["Al", 0.0988, 0.2024, 0.6432], ["Al", 0.5226, 0.1575, 0.5828], ["O", 0.4809, 0.2335, 0.6316], ["O", 0.4999, 0.5521, 0.4277], ["O", 0.2684, 0.7752, 0.5472], ["Al", 0.6227, 0.7643, 0.8145], ["O", 0.2478, 0.6219, 0.859], ["Al", 0.8032, 0.8232, 0.4154], ["O", 0.2255, 0.9654, 0.5974], ["O", 0.1061, 0.3203, 0.4657], ["O", 0.0509, 0.6866, 0.6155], ["O", 0.8728, 0.3173, 0.4337], ["Al", 0.8679, 0.197, 0.734], ["O", 0.5451, 0.1999, 0.2628], ["H", 0.6801, 0.5399, 0.2303], ["H", 0.7527, 0.7038, 0.3318], ["H", 0.2359, 0.8367, 0.3199], ["H", 0.4702, 0.7544, 0.2641], ["H", 0.3889, 0.1372, 0.9158], ["H", 0.1659, 0.7444, 0.8923], ["H", 0.1559, 0.8568, 0.9301], ["H", 0.2626, 0.7002, 0.835]]}, "structure_after_r2scan": {"lattice_angstrom": [[11.0, 0.0, 0.0], [-5.5, 9.526, 0.0], [0.0, 0.0, 24.926]], "sites_fractional": [["Mo", 0.1199, 0.5789, 0.0734], ["S", 0.7875, 0.2456, 0.0103], ["S", 0.7861, 0.245, 0.1358], ["Mo", 0.2871, 0.9119, 0.0729], ["S", 0.9537, 0.5784, 0.0104], ["S", 0.9525, 0.5782, 0.1359], ["Mo", 0.1198, 0.0792, 0.0727], ["S", 0.7868, 0.7447, 0.0099], ["S", 0.7862, 0.745, 0.1354], ["Mo", 0.2866, 0.4132, 0.073], ["S", 0.9534, 0.0797, 0.0101], ["S", 0.9534, 0.0783, 0.1356], ["Mo", 0.4542, 0.7458, 0.0729], ["S", 0.1193, 0.4128, 0.0107], ["S", 0.1202, 0.4124, 0.1361], ["Mo", 0.4532, 0.2453, 0.0722], ["S", 0.1193, 0.9113, 0.0107], ["S", 0.1202, 0.9123, 0.1354], ["Mo", 0.6198, 0.5784, 0.0726], ["S", 0.2858, 0.2472, 0.0103], ["S", 0.2871, 0.2457, 0.1352], ["Mo", 0.7875, 0.912, 0.0723], ["S", 0.4533, 0.5792, 0.0101], ["S", 0.454, 0.5792, 0.1357], ["Mo", 0.6207, 0.0785, 0.0727], ["S", 0.2866, 0.7445, 0.0105], ["S", 0.2878, 0.7461, 0.1359], ["Mo", 0.7864, 0.4117, 0.0729], ["S", 0.454, 0.078, 0.01], ["S", 0.4537, 0.0792, 0.135], ["Mo", 0.9528, 0.7444, 0.073], ["S", 0.6204, 0.4122, 0.0097], ["S", 0.6187, 0.4107, 0.1349], ["Mo", 0.9535, 0.2456, 0.0733], ["S", 0.6206, 0.9119, 0.0098], ["S", 0.6222, 0.9122, 0.1348], ["O", 0.8621, 0.7584, 0.6642], ["O", 0.1374, 0.8786, 0.7066], ["O", 0.7622, 0.4008, 0.3451], ["O", 0.8191, 0.18, 0.5172], ["O", 0.2656, 0.7809, 0.4263], ["Al", 0.462, 0.8698, 0.5542], ["Ta", 0.1078, 0.8206, 0.4041], ["Al", 0.8275, 0.4318, 0.5621], ["O", 0.5146, 0.7964, 0.3903], ["Ta", 0.9662, 0.0317, 0.823], ["O", 0.277, 0.5011, 0.365], ["Al", 0.452, 0.29, 0.7823], ["O", 0.5097, 0.4768, 0.3278], ["O", 0.9853, 0.6308, 0.4], ["O", 0.7988, 0.8769, 0.8446], ["Al", 0.2468, 0.2403, 0.8857], ["O", 0.2898, 0.0196, 0.4366], ["O", 0.6917, 0.1533, 0.747], ["Al", 0.2456, 0.8189, 0.7316], ["O", 0.4363, 0.3224, 0.4724], ["O", 0.0656, 0.1266, 0.8843], ["O", 0.069, 0.8112, 0.4911], ["O", 0.9961, 0.2499, 0.3604], ["Al", 0.9709, 0.3385, 0.4926], ["O", 0.2056, 0.5399, 0.6176], ["O", 0.0993, 0.0641, 0.6643], ["O", 0.5376, 0.9326, 0.4902], ["O", 0.1904, 0.1247, 0.5154], ["Ta", 0.8157, 0.1559, 0.6028], ["O", 0.8071, 0.0038, 0.4169], ["O", 0.7276, 0.1023, 0.318], ["O", 0.5581, 0.5417, 0.5485], ["O", 0.3049, 0.1155, 0.8998], ["O", 0.9232, 0.3947, 0.7418], ["Ta", 0.4084, 0.5421, 0.5946], ["Al", 0.5342, 0.5915, 0.7096], ["O", 0.432, 0.967, 0.3446], ["O", 0.0008, 0.1983, 0.5873], ["O", 0.8153, 0.098, 0.6719], ["Al", 0.8469, 0.7729, 0.7338], ["Ta", 0.4525, 0.907, 0.4172], ["Al", 0.1454, 0.033, 0.7327], ["O", 0.3941, 0.6074, 0.6858], ["Ta", 0.7979, 0.4627, 0.743], ["O", 0.1977, 0.8499, 0.8932], ["O", 0.6683, 0.2924, 0.5361], ["O", 0.9849, 0.8905, 0.4027], ["O", 0.752, 0.4782, 0.6728], ["O", 0.4764, 0.7296, 0.5787], ["Ta", 0.5203, 0.0174, 0.7706], ["O", 0.235, 0.2445, 0.4128], ["O", 0.2955, 0.3476, 0.641], ["O", 0.0628, 0.3018, 0.6929], ["O", 0.4207, 0.9279, 0.7088], ["O", 0.288, 0.8627, 0.7993], ["O", 0.8154, 0.5879, 0.5649], ["O", 0.999, 0.4876, 0.5335], ["Ta", 0.0627, 0.8724, 0.6305], ["O", 0.5964, 0.0452, 0.586], ["Al", 0.2759, 0.9924, 0.8399], ["Al", 0.1471, 0.6332, 0.5753], ["O", 0.5822, 0.5832, 0.6427], ["O", 0.3537, 0.3286, 0.8291], ["O", 0.504, 0.9274, 0.2372], ["O", 0.2991, 0.4276, 0.5388], ["Ta", 0.5887, 0.5158, 0.4771], ["Ta", 0.1967, 0.5041, 0.6993], ["O", 0.7707, 0.7384, 0.4765], ["O", 0.9585, 0.8773, 0.5711], ["Al", 0.402, 0.2927, 0.676], ["O", 0.4747, 0.6944, 0.2869], ["Ta", 0.2344, 0.985, 0.519], ["Ta", 0.4691, 0.613, 0.3536], ["Al", 0.6389, 0.1308, 0.4968], ["O", 0.7083, 0.7381, 0.3623], ["Ta", 0.5519, 0.0558, 0.2872], ["Al", 0.3657, 0.1998, 0.4151], ["O", 0.7293, 0.4808, 0.4522], ["O", 0.1615, 0.8646, 0.3317], ["O", 0.8387, 0.3294, 0.6159], ["O", 0.3238, 0.1716, 0.7297], ["Al", 0.2481, 0.2955, 0.488], ["Ta", 0.3225, 0.5107, 0.8422], ["O", 0.6411, 0.369, 0.7854], ["O", 0.6287, 0.1213, 0.424], ["O", 0.5133, 0.6301, 0.8409], ["O", 0.2476, 0.4743, 0.7714], ["Al", 0.8414, 0.4668, 0.4073], ["O", 0.6939, 0.5159, 0.255], ["Ta", 0.6022, 0.3722, 0.3097], ["O", 0.6683, 0.7275, 0.7483], ["O", 0.1592, 0.642, 0.7177], ["Al", 0.1559, 0.3406, 0.3934], ["O", 0.1505, 0.0259, 0.808], ["Al", 0.7463, 0.6011, 0.6293], ["O", 0.8789, 0.6487, 0.7651], ["Ta", 0.814, 0.1581, 0.3862], ["O", 0.9331, 0.1603, 0.7892], ["O", 0.955, 0.9473, 0.7501], ["O", 0.5658, 0.8964, 0.8053], ["O", 0.4828, 0.422, 0.7285], ["O", 0.447, 0.1215, 0.8118], ["O", 0.2585, 0.4017, 0.9044], ["O", 0.4381, 0.0837, 0.5232], ["O", 0.4762, 0.2408, 0.3612], ["Al", 0.899, 0.749, 0.5215], ["Al", 0.111, 0.2198, 0.6411], ["Al", 0.5315, 0.1757, 0.582], ["O", 0.4937, 0.2513, 0.6321], ["O", 0.5027, 0.577, 0.431], ["O", 0.2799, 0.7918, 0.5464], ["Al", 0.637, 0.7874, 0.8121], ["O", 0.2618, 0.6433, 0.8582], ["Al", 0.8124, 0.8446, 0.417], ["O", 0.2393, 0.9846, 0.5957], ["O", 0.1143, 0.3387, 0.4644], ["O", 0.0637, 0.7053, 0.6146], ["O", 0.882, 0.3396, 0.4318], ["Al", 0.8797, 0.2153, 0.7305], ["O", 0.5541, 0.2183, 0.2601], ["H", 0.6642, 0.5769, 0.2396], ["H", 0.7597, 0.7276, 0.3331], ["H", 0.2503, 0.8763, 0.3196], ["H", 0.483, 0.7726, 0.2653], ["H", 0.3896, 0.1429, 0.92], ["H", 0.1998, 0.762, 0.8903], ["H", 0.1757, 0.8654, 0.9295], ["H", 0.2773, 0.7173, 0.8318]]}, "definitions": "The barrier for holes is the channel's valence edge less the insulator's, and that for electrons is the insulator's conduction edge less the channel's. By our own rule, the glass's valence edge passes over one filled level for every 20 anions, which in oxides usually puts it 0.2 to 0.7 eV under the highest, and with nitrogen can put it further. Its conduction edge passes over up to as many empty levels that are spread over fewer than ten atoms.", "run_times": ["r²SCAN and HSE06 on the channel in our DFT code, 2 runs (3 to 12 atoms): 8 to 30 s each on 16 vCPUs (AMD EPYC, Intel Xeon).", "melt, quench and vibrations of the glass with PET-MAD, 6 runs (110 atoms): 2,132 to 2,252 s each on 4 vCPUs (AMD EPYC).", "r²SCAN relaxation of the glass in our DFT code, 6 runs (110 atoms): 205 to 323 s each on 16 vCPUs (AMD EPYC, Intel Xeon).", "levels of the glass in our DFT code, once with HSE06 and twice with dielectric-dependent PBE0, 6 runs (110 atoms): 183 to 778 s each on 16 vCPUs (AMD EPYC, Intel Xeon).", "melt and quench of the film with PET-MAD, 16 runs (128 atoms): 789 to 2,928 s each on 4 vCPUs (AMD EPYC, Intel Xeon).", "relaxation of the sheet on the film with PET-MAD and D3, 16 runs (164 atoms): 311 to 569 s each on 4 vCPUs (AMD EPYC).", "r²SCAN+rVV10 relaxation of the stack in our DFT code, 16 runs (164 atoms): 71 to 203 s each on 16 vCPUs (AMD EPYC, Intel Xeon)."]}